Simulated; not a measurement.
{"formula": "C16H12N2", "space_group": "P2_1/c", "property": "Bader charges", "method": {"name": "r²SCAN+rVV10, with Bader's analysis of the density", "program": "our DFT code", "known_error": "In our tests on over 100 crystals, our DFT code's and VASP's mean charges of an element differed by 0.01 e in the median, and by about 0.3 e at most, in perchlorates, where our DFT code's match a calculation with all the electrons."}, "notes": ["Sites are numbered by element in the order of the structure's list, and are given only where an element's atoms differ by 0.05 e or more.", "A Bader charge is not an oxidation state: in a salt it's usually smaller, and in an alloy it also counts how the atoms share the space.", "Our own script averages the atoms' charges, and gives any maximum of the density on a bond between two like atoms of a non-metal or metalloid to those atoms.", "The remaining notes are on the crystal's structure and ground state.", "In a crystal of molecules, the gap in r²SCAN+rVV10 was typically 35 to 45% narrower than by G₀W₀ in our tests."], "structure": {"cell": {"a": 3.825, "b": 15.238, "c": 9.082, "beta": 100.8}, "sites": [["C", "4e", 0.0067, 0.0372, 0.2041], ["C", "4e", 0.0497, 0.6176, 0.7679], ["C", "4e", 0.0861, 0.0498, 0.8286], ["C", "4e", 0.243, 0.059, 0.3357], ["C", "4e", 0.2861, 0.5984, 0.9012], ["C", "4e", 0.351, 0.7418, 0.4765], ["C", "4e", 0.3809, 0.51, 0.9337], ["C", "4e", 0.4427, 0.664, 0.0086], ["H", "4e", 0.0283, 0.1849, 0.76], ["H", "4e", 0.0631, 0.7321, 0.4569], ["H", "4e", 0.1039, 0.5894, 0.3714], ["H", "4e", 0.2713, 0.0647, 0.9313], ["H", "4e", 0.4407, 0.7199, 0.3747], ["H", "4e", 0.4728, 0.7015, 0.571], ["N", "4e", 0.3354, 0.1453, 0.3672]], "relaxed_in": "r²SCAN+rVV10", "starting_structure": "a measured one from the Crystallography Open Database"}, "values": {"mean_charges_e": {"C": 0.12, "H": 0.05, "N": -1.28}, "charges_of_unlike_sites_e": {"C1": -0.03, "C2": -0.04, "C3": -0.03, "C4": 0.48, "C5": -0.01, "C6": -0.04, "C7": -0.02, "C8": 0.67}, "mean_basin_volumes_Å3": {"C": 9.5, "H": 6.3, "N": 16.3}}, "ground_state": {"method": "r²SCAN+rVV10", "program": "our DFT code", "energy_above_hull_meV_per_atom": 139, "magnetic_order": "none"}, "notes_on_the_results": {"notes": ["The remaining notes are on the crystal's structure and ground state.", "Its volume ends 7% smaller than in the measured structure from which it began. The calculation leaves out thermal and zero-point expansion."]}, "run_times": {"this_property": ["Our DFT code, r²SCAN+rVV10 single point with Bader charges (60 atoms, 80 k-points): 14 s on 16 vCPUs (AMD EPYC)."]}}